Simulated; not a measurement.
{"formula": "V4Zn5", "space_group": "I4/mmm", "property": "surface energy and work function", "of": {"face": "(1 0 1)", "terminations": ["V2Zn, with VZn2 at 1.02 Å beneath it as cut", "VZn2, with VZn2 at 1.01 Å beneath it as cut"]}, "method": {"name": "r²SCAN on a slab", "program": "dft", "known_error": "In our r²SCAN tests on four faces of Fe and Ni, work functions were 0.25 to 1.0 eV too low, and Fe's mean surface energy matched measurement; other magnets' are untested."}, "notes": ["Those differ slightly, which adds to the error of any difference between the runs, and can by itself fail a check.", "The slab was started in the crystal's magnetic order, and no other was tried at the face.", "The surface stress is rough: in our test on one face of a metal, it went from 0.8 to 1.9 N/m with the mesh and the thickness.", "The moments are sizes, for each element's outermost atoms, however deep those lie. Each is within a sphere whose radius is about 0.4 of its atom's shortest bond, so a change in that bond at the face changes the value by that alone.", "The slab's two sides differ, so its energy and stress are their means, and any pair of numbers is in the order of the terminations.", "The slab is bare and stoichiometric. A learned potential (PET-OMat) chose its cut and starting positions, from which r²SCAN relaxed it, with its middle held. A reconstruction may have been missed, and no other thickness was tried."], "caution": "The crystal's structure or ground state is in some doubt; see the notes after the results.", "structure": {"cell": {"a": 8.727, "c": 3.244}, "sites": [["V", "8i", 0.3421, 0, 0], ["Zn", "2a", 0, 0, 0], ["Zn", "8h", 0.3304, 0.3304, 0]], "relaxed_in": "r²SCAN", "starting_structure": "a calculated one from the Materials Project", "slab": {"atoms": 36, "thickness_A": 12.2, "surface_cell": {"a": 6.38, "b": 6.38, "gamma": 86.3}}}, "values": {"mean_surface_energy_J_per_m2": 1.89, "work_function_eV": [3.81, 3.9], "mean_tensile_surface_stress_averaged_over_directions_N_per_m": 1.4, "outer_atoms_move_out_from_slab_middle_A": [{"V": -0.1, "Zn": -0.16}, {"V": -0.12, "Zn": -0.02}], "moment_within_spheres_of_topmost_atoms_μB": [{"V": 1.86}, {"V": 1.8}], "their_moment_within_spheres_in_the_crystal_μB": [{"V": 0.83}, {"V": 0.83}]}, "ground_state": {"method": "r²SCAN", "program": "dft", "energy_above_hull_meV_per_atom": 39, "magnetic_order": "antiferromagnetic"}, "notes_on_the_results": {"notes": ["The cut breaks 27.1 V–Zn (2.66 to 2.99 Å), 19.7 V–V (2.54 to 3.24 Å) and 14.8 Zn–Zn (2.56 to 2.65 Å) bonds per nm², for the two new faces together.", "Another cut of this face gives 1.92 J/m².", "The remaining notes are on the crystal's structure and ground state.", "DFT often gives a metal weak moments that the real one lacks, so this one's may not be real."]}, "run_times": {"this_property": ["The learned potential PET-OMat, first guess at the structure, which DFT may not use (9 atoms): 9 s on 4 vCPUs (AMD EPYC).", "The learned potential PET-OMat, screening and relaxations of candidate slabs, 3 runs (at most 96 atoms): from 42 s (1 face) to 1.9 min (12 faces) on 16 vCPUs (Intel Xeon), summing to 3.3 min.", "r²SCAN relaxation in a fixed cell (18 atoms, 72 k-points, spin-polarised, cell with vacuum, 5 steps): 10 min on 16 vCPUs (AMD EPYC).", "r²SCAN single point, 10 runs (spin-polarised): from 48 s (9 atoms, 1,782 k-points) to 4.9 min (72 atoms, 42 k-points, cell with vacuum) on 16 vCPUs, summing to 22 min.", "r²SCAN relaxation in a fixed cell, 4 runs (spin-polarised, cell with vacuum): from 74 s (27 atoms, 60 k-points, 5 steps) to 6.1 min (72 atoms, 20 k-points, 9 steps) on 16 vCPUs (AMD EPYC), summing to 12 min.", "Together these used 13 vCPU-hours.", "These runs were for 5 cuts of its faces together."]}}